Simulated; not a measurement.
{"series": "Crystals in Imma with 4 Ag and 2 X in the primitive cell: Hall coefficients", "what_changes": "the element X, and at times its site or the structure's type", "about": "These values are gathered from the members' own records, and the series may have further members that aren't given here. A pair of members is compared in the methods that have both. The methods disagree on it if two put it in opposite orders, each by more than any stated margin, and it's otherwise too close to tell if one is within that margin. Signs are counted likewise. A percentage is null where the mean size is within the margin. Agreement between methods doesn't show that they're right.", "quantities": [{"quantity": "the mean weak-field Hall coefficient at 295 K, for equal mean free paths, in 1e-10 m³/C", "methods_and_checks": ["Plane-wave PAW DFT, on perfect crystals at zero pressure, some of which may really be disordered, or stable only at another pressure or temperature. The main method is r²SCAN. Every method takes the main one's 0 K lattice. The transport is semiclassical, and the scattering isn't calculated: all states are assumed to have equal paths. The mean is a third of the Hall tensor's trace, and is negative for electrons. Our Hall coefficients missed their lab check, which was fixed beforehand for equal paths. In 15 nonmagnetic compounds at room temperature, two of them silicides and none an aluminide, the main method's differed from the measured ones by a median 59%, with one sign wrong, and 5 of 14 elements' signs were wrong too. For equal times the compounds' differed by 57%, with no sign wrong. With the phonons' own scattering they differed by 39%, with no sign wrong, in the 14 that gave a value. Most of the measurements are of films or were read off figures, and three doubtful ones were left out. Other studies of three of our worst misses, which we looked for only afterwards, differ from those used by up to tenfold and lie nearer to ours, so these figures may overstate our errors up to twofold."], "members": [{"member": "CaAg2 (Imma)", "r²SCAN": -4.01, "PBEsol": -3.83, "LAK": -4.06, "HSE06": -3.92, "r²SCAN with spin–orbit coupling": -4.07}, {"member": "SrAg2 (Imma)", "r²SCAN": -3.47, "PBEsol": -3.45, "LAK": -3.69, "HSE06": -3.48, "r²SCAN with spin–orbit coupling": -3.49}, {"member": "LaAg2 (Imma)", "note": "In HSE06 the program warned of a possible lower state, with a gap or unpaired spins, though true metals can get that warning too. None was searched for. For a field along at least one axis, the Hall coefficient's sign depends on the scattering. In r²SCAN its bands' parts of the mean Hall coefficient for equal paths nearly cancel, so unequal scattering could change even its sign.", "r²SCAN": -0.601, "PBEsol": -0.901, "LAK": -0.708, "HSE06": -0.532, "r²SCAN with spin–orbit coupling": -0.578}], "agreement": {"margin": 0.05, "all methods": {"on_each_member's_sign": {"agree": 3, "disagree": 0}, "on_each_pair's_order": {"agree": 3, "disagree": 0}}, "PBEsol against r²SCAN": {"on_each_member's_sign": {"agree": 3, "disagree": 0}, "on_each_pair's_order": {"agree": 3, "disagree": 0}, "mean_difference": -0.0333, "mean_absolute_difference_as_percent_of_the_mean_size": 6.2, "mean_absolute_difference_in_changes_between_members_as_percent_of_their_mean_size": 14.1}, "LAK against r²SCAN": {"on_each_member's_sign": {"agree": 3, "disagree": 0}, "on_each_pair's_order": {"agree": 3, "disagree": 0}, "mean_difference": -0.126, "mean_absolute_difference_as_percent_of_the_mean_size": 4.7, "mean_absolute_difference_in_changes_between_members_as_percent_of_their_mean_size": 5.0}, "HSE06 against r²SCAN": {"on_each_member's_sign": {"agree": 3, "disagree": 0}, "on_each_pair's_order": {"agree": 3, "disagree": 0}, "mean_difference": 0.0497, "mean_absolute_difference_as_percent_of_the_mean_size": 2.1, "mean_absolute_difference_in_changes_between_members_as_percent_of_their_mean_size": 2.9}, "r²SCAN with spin–orbit coupling against r²SCAN": {"on_each_member's_sign": {"agree": 3, "disagree": 0}, "on_each_pair's_order": {"agree": 3, "disagree": 0}, "mean_difference": -0.019, "mean_absolute_difference_as_percent_of_the_mean_size": 1.3, "mean_absolute_difference_in_changes_between_members_as_percent_of_their_mean_size": 2.4}}}, {"quantity": "the mean weak-field Hall coefficient at 295 K, for equal relaxation times, in 1e-10 m³/C", "methods_and_checks": ["Plane-wave PAW DFT, on perfect crystals at zero pressure, some of which may really be disordered, or stable only at another pressure or temperature. The main method is r²SCAN. Every method takes the main one's 0 K lattice. The transport is semiclassical, and the scattering isn't calculated: all states are assumed to have equal times. The mean is a third of the Hall tensor's trace, and is negative for electrons. Our Hall coefficients missed their lab check, which was fixed beforehand for equal paths. In 15 nonmagnetic compounds at room temperature, two of them silicides and none an aluminide, the main method's differed from the measured ones by a median 59%, with one sign wrong, and 5 of 14 elements' signs were wrong too. For equal times the compounds' differed by 57%, with no sign wrong. With the phonons' own scattering they differed by 39%, with no sign wrong, in the 14 that gave a value. Most of the measurements are of films or were read off figures, and three doubtful ones were left out. Other studies of three of our worst misses, which we looked for only afterwards, differ from those used by up to tenfold and lie nearer to ours, so these figures may overstate our errors up to twofold."], "members": [{"member": "CaAg2 (Imma)", "r²SCAN": -2.74, "PBEsol": -2.78, "LAK": -2.88, "HSE06": -2.7, "r²SCAN with spin–orbit coupling": -2.79}, {"member": "SrAg2 (Imma)", "r²SCAN": -3.05, "PBEsol": -3.1, "LAK": -3.34, "HSE06": -3.02, "r²SCAN with spin–orbit coupling": -3.03}, {"member": "LaAg2 (Imma)", "note": "In HSE06 the program warned of a possible lower state, with a gap or unpaired spins, though true metals can get that warning too. None was searched for. For a field along at least one axis, the Hall coefficient's sign depends on the scattering. In r²SCAN its bands' parts of the mean Hall coefficient for equal paths nearly cancel, so unequal scattering could change even its sign.", "r²SCAN": -0.905, "PBEsol": -0.845, "LAK": -0.821, "HSE06": -0.506, "r²SCAN with spin–orbit coupling": -0.843}], "agreement": {"margin": 0.05, "all methods": {"on_each_member's_sign": {"agree": 3, "disagree": 0}, "on_each_pair's_order": {"agree": 3, "disagree": 0}}, "PBEsol against r²SCAN": {"on_each_member's_sign": {"agree": 3, "disagree": 0}, "on_each_pair's_order": {"agree": 3, "disagree": 0}, "mean_difference": -0.01, "mean_absolute_difference_as_percent_of_the_mean_size": 2.2, "mean_absolute_difference_in_changes_between_members_as_percent_of_their_mean_size": 5.1}, "LAK against r²SCAN": {"on_each_member's_sign": {"agree": 3, "disagree": 0}, "on_each_pair's_order": {"agree": 3, "disagree": 0}, "mean_difference": -0.115, "mean_absolute_difference_as_percent_of_the_mean_size": 7.7, "mean_absolute_difference_in_changes_between_members_as_percent_of_their_mean_size": 17.4}, "HSE06 against r²SCAN": {"on_each_member's_sign": {"agree": 3, "disagree": 0}, "on_each_pair's_order": {"agree": 3, "disagree": 0}, "mean_difference": 0.156, "mean_absolute_difference_as_percent_of_the_mean_size": 7.0, "mean_absolute_difference_in_changes_between_members_as_percent_of_their_mean_size": 17.2}, "r²SCAN with spin–orbit coupling against r²SCAN": {"on_each_member's_sign": {"agree": 3, "disagree": 0}, "on_each_pair's_order": {"agree": 3, "disagree": 0}, "mean_difference": 0.0107, "mean_absolute_difference_as_percent_of_the_mean_size": 2.0, "mean_absolute_difference_in_changes_between_members_as_percent_of_their_mean_size": 5.2}}}, {"quantity": "the transverse magnetoresistance at 295 K, in 10 T and for a path of 10 nm, in %", "methods_and_checks": ["Plane-wave PAW DFT, on perfect crystals at zero pressure, some of which may really be disordered, or stable only at another pressure or temperature. The main method is r²SCAN. Every method takes the main one's 0 K lattice. The transport is semiclassical, and the scattering isn't calculated: all states are assumed to have equal paths. It's a mean over three axes at right angles, and has no lab check."], "members": [{"member": "CaAg2 (Imma)", "r²SCAN": 2.5, "PBEsol": 2.6, "LAK": 2.6, "HSE06": 2.6, "r²SCAN with spin–orbit coupling": 2.4}, {"member": "SrAg2 (Imma)", "r²SCAN": 2.2, "PBEsol": 2.2, "LAK": 2.1, "HSE06": 2.2, "r²SCAN with spin–orbit coupling": 2.1}, {"member": "LaAg2 (Imma)", "note": "In HSE06 the program warned of a possible lower state, with a gap or unpaired spins, though true metals can get that warning too. None was searched for.", "r²SCAN": 2.8, "PBEsol": 2.8, "LAK": 2.6, "HSE06": 2.8, "r²SCAN with spin–orbit coupling": 2.7}], "agreement": {"margin": 0.01, "all methods": {"on_each_member's_sign": {"agree": 3, "disagree": 0}, "on_each_pair's_order": {"agree": 2, "disagree": 0, "too_close_to_tell": 1}}, "PBEsol against r²SCAN": {"on_each_member's_sign": {"agree": 3, "disagree": 0}, "on_each_pair's_order": {"agree": 3, "disagree": 0}, "mean_difference": 0.0333, "mean_absolute_difference_as_percent_of_the_mean_size": 1.3, "mean_absolute_difference_in_changes_between_members_as_percent_of_their_mean_size": 16.7}, "LAK against r²SCAN": {"on_each_member's_sign": {"agree": 3, "disagree": 0}, "on_each_pair's_order": {"agree": 2, "disagree": 0, "too_close_to_tell": 1}, "mean_difference": -0.0667, "mean_absolute_difference_as_percent_of_the_mean_size": 5.3, "mean_absolute_difference_in_changes_between_members_as_percent_of_their_mean_size": 50.0}, "HSE06 against r²SCAN": {"on_each_member's_sign": {"agree": 3, "disagree": 0}, "on_each_pair's_order": {"agree": 3, "disagree": 0}, "mean_difference": 0.0333, "mean_absolute_difference_as_percent_of_the_mean_size": 1.3, "mean_absolute_difference_in_changes_between_members_as_percent_of_their_mean_size": 16.7}, "r²SCAN with spin–orbit coupling against r²SCAN": {"on_each_member's_sign": {"agree": 3, "disagree": 0}, "on_each_pair's_order": {"agree": 3, "disagree": 0}, "mean_difference": -0.1, "mean_absolute_difference_as_percent_of_the_mean_size": 4.0, "mean_absolute_difference_in_changes_between_members_as_percent_of_their_mean_size": 0.0}}}]}